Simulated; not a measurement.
{"formula": "C16H12Cu2HgI4N2S", "space_group": "C2/c", "property": "band gap", "method": {"name": "HSE06, without phonons or spin–orbit coupling, but for the values that name the coupling", "program": "dft", "known_error": "In our tests on 80 compounds of Cu or Ag, HSE06 missed the measured gap by 0.35 eV on average, and was usually too narrow."}, "notes": ["The change that spin–orbit coupling makes to the gap is from HSE06 made self-consistent with it.", "The remaining notes are on the crystal's structure and ground state.", "r²SCAN binds monovalent Cu in halides too weakly against divalent Cu and the metal, by 0.3 to 0.5 eV for each Cu atom in our tests against measurement. So it makes the real CuCl, CuBr and CuI unstable, and halides with less Cu too stable."], "values": {"band_gap_eV": 2.45, "gap_type": "direct", "valence_top_at": "Γ", "conduction_bottom_at": "Γ", "least_direct_gap_eV": 2.45, "band_gap_with_spin_orbit_eV": 2.36, "least_direct_gap_with_spin_orbit_eV": 2.36}, "structure": {"cell": {"a": 9.789, "b": 14.061, "c": 16.13, "beta": 95.59}, "sites": [["N", "8f", 0.23, 0.2276, 0.3105], ["H", "8f", 0.0619, 0.1817, 0.0915], ["H", "8f", 0.0763, 0.0022, 0.8437], ["H", "8f", 0.1, 0.0125, 0.1958], ["H", "8f", 0.1374, 0.1127, 0.963], ["H", "8f", 0.1412, 0.3791, 0.5033], ["H", "8f", 0.2178, 0.4419, 0.3727], ["Cu", "8f", 0.1948, 0.2088, 0.7774], ["Hg", "4e", 0, 0.5392, 0.25], ["C", "8f", 0.0128, 0.1539, 0.4563], ["C", "8f", 0.023, 0.0375, 0.6681], ["C", "8f", 0.0288, 0.1161, 0.9711], ["C", "8f", 0.0676, 0.0811, 0.5909], ["C", "8f", 0.1528, 0.1552, 0.4447], ["C", "8f", 0.1953, 0.1938, 0.3704], ["C", "8f", 0.207, 0.0844, 0.5791], ["C", "8f", 0.2507, 0.1198, 0.5062], ["S", "4e", 0, 0.8742, 0.25], ["I", "8f", 0.1248, 0.3434, 0.8783], ["I", "8f", 0.1297, 0.4104, 0.1445]], "relaxed_in": "r²SCAN+rVV10", "starting_structure": "a measured one from the Crystallography Open Database"}, "ground_state": {"method": "r²SCAN+rVV10", "program": "dft", "energy_above_hull_meV_per_atom": 214, "band_gap_eV": 1.51, "band_gap_with_spin_orbit_eV": 1.51, "magnetic_order": "none"}, "run_times": {"this_property": ["HSE06 single point with band energies (76 atoms, 9 k-points, bands at 6 k-points): 86 s on 32 vCPUs (Intel Xeon).", "HSE06 single point (76 atoms, 4 k-points): 28 s on 32 vCPUs (Intel Xeon).", "HSE06+SOC single point (76 atoms, 4 k-points): 3.5 min on 32 vCPUs (Intel Xeon).", "Together these used 2.9 vCPU-hours."]}}